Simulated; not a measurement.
{"formula": "Pd2Te3", "space_group": "Pmmn", "property": "refractive index and optical absorption", "method": {"name": "r²SCAN+rVV10 by independent particles, moved to HSE06's gap, without excitons, local fields, phonons or spin–orbit coupling", "program": "dft", "known_error": "In our tests on 54 crystals with direct gaps over 1.2 eV, it missed the refractive index measured below the gap by 3% on average, while Abbe numbers were about a quarter too high, and absorption near the edge was often only half the measured."}, "notes": ["Local fields would lower the index and the absorption most for light polarised perpendicular to its layers. In our tests on four layered semiconductors, that index less the one within the layers was 0.2 to 0.6 too high, so a large birefringence may be half the real one, and a small one many times too small or of the wrong sign. If p, d or f levels of Te form a band edge, spin–orbit coupling mixes them, which can brighten a weak or forbidden transition, though not one that parity forbids, and can shrink the spread between polarisations.", "The onsets share the error of HSE06's gap. In our tests on nine compounds of Pd, Pt or Ir without moments, none an oxide, fluoride or chloride, HSE06 missed the measured gap by 0.3 eV on average, either way.", "The remaining notes are on the crystal's structure and ground state.", "Without spin–orbit coupling, a narrow gap in r²SCAN+rVV10 of a compound of Sb, Te, Hg or Tl can be too wide as well as too narrow."], "caution": "The crystal's structure or ground state is in some doubt; see the notes after the results.", "values": {"refractive_index_at_long_wavelengths": 3.89, "electronic_permittivity": 15.1, "refractive_index_at_589_nm": 4.21, "refractive_index_at_589_nm_by_polarisation": {"along a": 4.16, "along b": 4.7, "along c": 3.71}, "birefringence_at_long_wavelengths": 0.572, "birefringence_at_589_nm": 0.995, "abbe_number": null, "onset_of_direct_absorption_at_1_per_μm_eV": 1.11, "onset_above_band_gap_eV": 0.56, "onset_of_direct_absorption_at_10_per_μm_eV": 1.3, "direct_absorption_at_589_nm_per_μm": 31, "efficiency_of_an_ideal_solar_cell_0.5_μm_thick_by_direct_absorption_percent": 11.1}, "structure": {"origin_choice": 2, "cell": {"a": 6.021, "b": 6.532, "c": 7.267}, "sites": [["Pd", "4c", 0, 0, 0], ["Te", "2a", 0.25, 0.25, 0.2021], ["Te", "4e", 0.25, 0.0386, 0.708]], "relaxed_in": "r²SCAN+rVV10", "starting_structure": "a calculated one from the Open Quantum Materials Database"}, "ground_state": {"method": "r²SCAN+rVV10", "program": "dft", "energy_above_hull_meV_per_atom": 93, "magnetic_order": "none"}, "notes_on_the_results": {"notes": ["Every transition is moved up by 0.44 eV, which makes the least direct gap 1.08 eV, as in HSE06. The band gap in HSE06 is 0.55 eV, and without phonons nothing is absorbed between the two.", "The transition across r²SCAN+rVV10's least direct gap, at Γ, is forbidden or nearly so: its Kane energy 2|p|²/m is under 0.01 eV. The first transition at that point whose mean Kane energy is 1 eV or more lies 0.73 eV higher.", "Some polarisation reaches 1 per μm at 1.09 eV, and at 1.20 eV all of them do, a spread of 0.10 eV. By axis, it is first reached at 1.20 eV along a, 1.09 eV along b and 1.18 eV along c.", "Up to 8 eV, the mean ε₂, smoothed by 0.1 eV, has a peak of 20 at 2.8 eV.", "Light of 589 nm lies above the direct gap, so the index there is the real part of a complex one, which we haven't tested and which can change fast with the wavelength. The mean index doesn't rise from 656 nm to 486, where it is 4.26 and 3.96, so it has no Abbe number.", "Sunlight (AM1.5G) offers 64.9 mA/cm² above the band gap of 0.55 eV, of which a film 500 nm thick on a mirror, with no reflection at its front, absorbs 43.9 by direct transitions. With only the radiative loss of a perfect absorber with that gap, a film's efficiency would be 11.1%. With so indirect a gap a real film also absorbs with a phonon's help, as silicon does, and could be far more efficient.", "The remaining notes are on the crystal's structure and ground state.", "Another structure of this formula, one from OQMD in space group P-3m1, lies 81 meV per atom below the crystal."]}, "run_times": {"this_property": ["HSE06 single point with band energies (10 atoms, 54 k-points, bands at 9 k-points): 27 s on 16 vCPUs (AMD EPYC).", "HSE06 single point (10 atoms, 54 k-points): 20 s on 16 vCPUs (Intel Xeon).", "r²SCAN+rVV10 single point with independent-particle optics (10 atoms, 120 k-points, 60-point k-mesh for the optics, 155 bands, k·p interpolation between the k-points): 71 s on 4 vCPUs (Intel Xeon).", "r²SCAN+rVV10 single point with independent-particle optics (10 atoms, 120 k-points, 1 k-point for the optics, 37 empty bands): 47 s on 4 vCPUs (Intel Xeon).", "Together these used 20 vCPU-minutes."]}}